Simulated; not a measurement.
{"formula": "GaAlSeS", "space_group": "P3m1", "property": "spin–orbit splittings at the band edges", "method": {"name": "r²SCAN with spin–orbit coupling", "program": "dft", "known_error": "In our tests on 11 semiconductors with no atom heavier than tellurium, r²SCAN's split-off energies were typically 5% under the measured ones (in Carrier and Wei, arXiv:cond-mat/0403409), while its gaps are usually too narrow, and its spin splittings have had only one test against measurement (Sakano et al., arXiv:1205.3005)."}, "notes": ["The bands, and so the gap, were made self-consistent with spin–orbit coupling, with no atom moved.", "The remaining notes are on the crystal's structure and ground state.", "The gap in r²SCAN+rVV10 is typically 20 to 30% too narrow, by our tests."], "caution": "Some of these results are doubtful; see the notes after them.", "structure": {"cell": {"a": 3.673, "c": 7.95}, "sites": [["Ga", "1a", 0, 0, 0], ["Al", "1a", 0, 0, 0.312], ["Se", "1b", "1/3", "2/3", 0.848], ["S", "1c", "2/3", "1/3", 0.4346]], "relaxed_in": "r²SCAN+rVV10", "starting_structure": "a calculated one from the Alexandria database"}, "values": {"r²SCAN_gap_without_the_coupling_eV": 1.67, "r²SCAN_gap_with_the_coupling_eV": 1.65, "valence_top_at": "A", "conduction_bottom_at": "L", "valence_spin_splitting_meV": 0, "valence_spin_splitting_coefficient_α_eV_Å": "under 0.05", "conduction_spin_splitting_meV": 0, "conduction_spin_splitting_coefficient_α_eV_Å": "under 0.05"}, "ground_state": {"method": "r²SCAN+rVV10", "program": "dft", "energy_above_hull_meV_per_atom": 67, "magnetic_order": "none"}, "notes_on_the_results": {"notes": ["Without the coupling, the valence edge at A has three levels within 627 meV. With it, the second pair of levels there lies 509 meV lower than the first, and the third 819 meV lower. The closest fit to one threefold level has a split-off energy of 386 meV. That doesn't count as a value, since levels so far apart may be unrelated, and fit by chance.", "Without the coupling, the conduction edge isn't a threefold level that lies clear of the other bands, so it gets no split-off energy.", "Spins at the valence edge: the band's two branches lie within 1 meV of each other. Near A they have no splitting that is linear in k, or one with a coefficient under 0.05 eV Å. The fit gives about 0.017, which is too small to be resolved here.", "Spins at the conduction edge: the band's two branches lie within 1 meV of each other. Near L they have no splitting that is linear in k, or one with a coefficient under 0.05 eV Å. The fit gives about 0.033, which is too small to be resolved here."]}, "run_times": {"this_property": ["r²SCAN single point, 2 runs (4 atoms): 5 s (108 k-points) and 7 s (500 k-points) on 4 vCPUs (AMD EPYC).", "r²SCAN single point with band energies, 2 runs (4 atoms, 108 k-points): 5 s (bands at 8 k-points) and 7 s (bands at 71 k-points) on 4 vCPUs (AMD EPYC).", "r²SCAN+SOC single point with band energies (4 atoms, 108 k-points, with a search for the band edges over many further k-points): 7 s on 16 vCPUs (AMD EPYC).", "Together these used 3.5 vCPU-minutes."]}}